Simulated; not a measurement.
{"formula": "Ag2CdSnTe3S", "space_group": "Cm", "property": "electric field gradients and quadrupole couplings", "method": {"name": "r²SCAN+rVV10", "program": "dft", "known_error": "In our tests on 74 crystals, 83 quadrupole couplings of various elements lay typically 10% from the measured ones, and within 25% four times in five, though small ones can be far off."}, "notes": ["The gradients are for atoms at rest. Vzz is the tensor's principal value of largest size. A coupling is the size of eQVzz/h, for the isotope's tabulated quadrupole moment Q (Stone, IAEA, INDC(NDS)-0833, 2021). A site's number counts its element's sites in the structure's order.", "Spin–orbit coupling is left out, which can move the gradients at and beside Sn and Te. In our tests it moved some heavy elements' by next to nothing, and Bi's in Bi₂Se₃ by over half.", "The remaining notes are on the crystal's structure and ground state.", "The ground state's two gaps alone don't show whether spin–orbit coupling has inverted the bands.", "r²SCAN+rVV10 puts Cu's and Ag's filled d levels too high, so such a compound's gap is typically 0.6 to 1.1 eV too narrow, and can close."], "caution": "Some of these results are doubtful; see the notes after them.", "values": {"sites": {"Ag": {"Vzz_1e21_V_per_m2": -4.46, "asymmetry": 0.4}, "Cd": {"Vzz_1e21_V_per_m2": 2.56, "asymmetry": 0.56}, "Sn": {"Vzz_1e21_V_per_m2": -1.79, "asymmetry": 0.91}, "Te1": {"Vzz_1e21_V_per_m2": 40.4, "asymmetry": 0.28}, "Te2": {"Vzz_1e21_V_per_m2": 43.2, "asymmetry": 0.57}, "S": {"Vzz_1e21_V_per_m2": 10.2, "asymmetry": 0.34, "Vzz_axis": "towards a neighbouring Sn", "isotope": "33S", "quadrupole_coupling_size_MHz": 17.1, "highest_NQR_line_MHz": 8.72}}}, "structure": {"cell": {"a": 8.718, "b": 8.917, "c": 7.639, "beta": 124.2}, "sites": [["Ag", "4b", 0, 0.2223, 0], ["Cd", "2a", 0.4844, 0, 0.4593], ["Sn", "2a", 0.0101, 0, 0.4706], ["Te", "2a", 0.6242, 0, 0.2003], ["Te", "4b", 0.12, 0.2478, 0.7318], ["S", "2a", 0.1255, 0, 0.2416]], "relaxed_in": "r²SCAN+rVV10", "starting_structure": "a calculated one from the Open Quantum Materials Database"}, "ground_state": {"method": "r²SCAN+rVV10", "program": "dft", "energy_above_hull_meV_per_atom": 53, "magnetic_order": "none"}, "notes_on_the_results": {"notes": ["By Löwdin's projections, S's p orbital along the axis of Vzz holds 1.41 electrons, and the two across it 1.74 each on average. These counts move charge from anions to cations, so they compare only between sites with like neighbours, and to about 0.03 electron. They can explain a change of tens of percent in a gradient, but no smaller one.", "Where the asymmetry is near 1, Vzz's sign and axis say little."]}, "run_times": {"this_property": ["r²SCAN+rVV10 single point with electric field gradients (8 atoms, 144 k-points): 22 s on 4 vCPUs (AMD EPYC).", "r²SCAN+rVV10 single point (8 atoms, 144 k-points): 41 s on 4 vCPUs (Intel Xeon).", "Together these used 4.2 vCPU-minutes."]}}